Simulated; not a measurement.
{"formula": "KLi3Np2S6", "space_group": "C2/m", "property": "electric field gradients and quadrupole couplings", "method": {"name": "r²SCAN", "program": "dft", "known_error": "In our tests on 74 crystals, none a known magnet or with a U, 83 quadrupole couplings lay typically 10% from the measured ones, but small ones can be far off, and in four salts with nearly degenerate d orbitals Fe's Mössbauer splittings were mostly 1.6 to 3 times too large."}, "notes": ["The gradients are for atoms at rest. Vzz is the tensor's principal value of largest size. A coupling is the size of eQVzz/h, for the isotope's tabulated quadrupole moment Q (Stone, IAEA, INDC(NDS)-0833, 2021). A site's number counts its element's sites in the structure's order.", "Spin–orbit coupling is left out, which can move the gradients at and beside Np. In our tests it moved some heavy elements' by next to nothing, and Bi's in Bi₂Se₃ by over half.", "The gradients are those of the magnetic state, whose order, uneven filling of the orbitals or slight distortion can give a site a gradient or an asymmetry that the structure's symmetry forbids. Where it makes a site's atoms differ, the largest is given. An NQR line leaves out the hyperfine field of that order, which would split it.", "The remaining notes are on the crystal's structure and ground state.", "A partly filled 5f shell has several states in r²SCAN, and a calculation can end in one that is up to 0.1 eV per atom above the lowest, with another gap and another ranking of the magnetic orders.", "The ground state's moments on neptunium are the spins alone, without the orbital moments that spin–orbit coupling brings. The real moments on neptunium, and their order, may be quite different, or they may vanish.", "r²SCAN puts the filled 5f levels of neptunium too high and the empty ones too low, so the real gap may be much wider than r²SCAN's.", "With spin–orbit coupling a gap in r²SCAN is usually too narrow, so it needn't be nearer the real one than the gap without.", "r²SCAN can choose the wrong magnetic order, or give one to a crystal that really has none."], "structure": {"cell": {"a": 15.968, "b": 4.035, "c": 8.982, "beta": 99.46}, "sites": [["K", "2a", 0, 0, 0], ["Li", "2c", 0, 0, 0.5], ["Li", "4i", 0.3489, 0, 0.2646], ["Np", "4i", 0.3355, 0, 0.6653], ["S", "4i", 0.163, 0, 0.5527], ["S", "4i", 0.1941, 0, 0.1565], ["S", "4i", 0.4976, 0, 0.7204]], "relaxed_in": "r²SCAN", "starting_structure": "a calculated one from the Alexandria database"}, "values": {"sites": {"K": {"Vzz_1e21_V_per_m2": -1.94, "asymmetry": 0.01, "isotope": "39K", "quadrupole_coupling_size_MHz": 2.83, "highest_NQR_line_MHz": 1.41}, "Li1": {"Vzz_1e21_V_per_m2": 0.023, "asymmetry": 0.35, "Vzz_axis": "towards a neighbouring S", "isotope": "7Li", "quadrupole_coupling_size_MHz": 0.022, "highest_NQR_line_MHz": 0.011}, "Li2": {"Vzz_1e21_V_per_m2": -0.21, "asymmetry": 0.2, "Vzz_axis": "towards a neighbouring S", "isotope": "7Li", "quadrupole_coupling_size_MHz": 0.203, "highest_NQR_line_MHz": 0.102}, "Np": {"Vzz_1e21_V_per_m2": null}, "S1": {"Vzz_1e21_V_per_m2": -1.58, "asymmetry": 0.13, "isotope": "33S", "quadrupole_coupling_size_MHz": 2.65, "highest_NQR_line_MHz": 1.33}, "S2": {"Vzz_1e21_V_per_m2": 1.13, "asymmetry": 0.34, "isotope": "33S", "quadrupole_coupling_size_MHz": 1.9, "highest_NQR_line_MHz": 0.97}, "S3": {"Vzz_1e21_V_per_m2": 0.66, "asymmetry": 0.79, "isotope": "33S", "quadrupole_coupling_size_MHz": 1.11, "highest_NQR_line_MHz": 0.611}}}, "ground_state": {"method": "r²SCAN", "program": "dft", "energy_above_hull_meV_per_atom": 75, "magnetic_order": "antiferromagnetic"}, "notes_on_the_results": {"notes": ["In 10²¹ V/m², Vzz comes out as +17.1 (asymmetry 0.06) at Np. That isn't given as a value, since the f shell may be partly filled, and this calculation can't be relied on for which of its orbitals are filled."]}, "run_times": {"this_property": ["r²SCAN single point with electric field gradients (24 atoms, 80 k-points, spin-polarised): 1.7 min on 16 vCPUs (AMD EPYC)."]}}